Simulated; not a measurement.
{"formula": "LiLa2Pt4Si3", "space_group": "P-4m2", "property": "electric field gradients and quadrupole couplings", "method": {"name": "r²SCAN", "program": "our DFT code", "known_error": "In our tests on 74 crystals, 83 quadrupole couplings of various elements lay typically 10% from the measured ones, and within 25% four times in five, though small ones can be far off."}, "notes": ["The gradients are for atoms at rest. Vzz is the tensor's principal value of largest size. A coupling is the size of eQVzz/h, for the isotope's tabulated quadrupole moment Q (Stone, IAEA, INDC(NDS)-0833, 2021). A site's number counts its element's sites in the structure's order. The gradients are calculated with harder PAW data than usual, which can change the gradients at elements other than Pt by about a tenth.", "Spin–orbit coupling is left out, which can move the gradients at and beside Pt. In our tests it moved some heavy elements' by next to nothing, and Bi's in Bi₂Se₃ by over half."], "caution": "Some of these results are doubtful; see the notes after them.", "structure": {"cell": {"a": 4.276, "c": 9.966}, "sites": [["Li", "1a", 0, 0, 0], ["La", "2g", 0, 0.5, 0.2436], ["Pt", "1c", 0.5, 0.5, 0.5], ["Pt", "1d", 0, 0, 0.5], ["Pt", "2g", 0, 0.5, 0.8711], ["Si", "1b", 0.5, 0.5, 0], ["Si", "2g", 0, 0.5, 0.6288]], "relaxed_in": "r²SCAN", "starting_structure": "a calculated one from the Alexandria database"}, "values": {"sites": {"Li": {"Vzz_1e21_V_per_m2": 0.14, "asymmetry": 0.0, "isotope": "7Li", "quadrupole_coupling_size_MHz": 0.134, "highest_NQR_line_MHz": 0.067}, "La": {"Vzz_1e21_V_per_m2": -7.04, "asymmetry": 0.03, "isotope": "139La", "quadrupole_coupling_size_MHz": 35.0, "highest_NQR_line_MHz": 7.51}, "Si1": {"Vzz_1e21_V_per_m2": 0.7, "asymmetry": 0.0}, "Si2": {"Vzz_1e21_V_per_m2": -0.72, "asymmetry": 0.43}}}, "ground_state": {"method": "r²SCAN", "program": "our DFT code", "energy_above_hull_meV_per_atom": 0, "magnetic_order": "none"}, "notes_on_the_results": {"notes": ["At Pt1, a coarser mesh of k-points changes the gradient by 23%.", "By Löwdin's projections, Pt1's d orbitals hold 8.98 electrons, and dxy + dx²−y² − (dxz + dyz)/2 − dz² is −0.03, with z along the axis of Vzz; Pt2's d orbitals hold 8.97 electrons, and dxy + dx²−y² − (dxz + dyz)/2 − dz² is +0.02, with z along the axis of Vzz; Pt3's d orbitals hold 9.05 electrons, and dxy + dx²−y² − (dxz + dyz)/2 − dz² is −0.14, with z along the axis of Vzz. These counts move charge from anions to cations, so they compare only between sites with like neighbours, and to about 0.03 electron. A positive imbalance makes Vzz more positive, but uneven p orbitals, which aren't counted, often outweigh it.", "The gradient at Pt1, Pt2 and Pt3 is what is left of large parts that cancel. In our repeats of gradients over 0.3 × 10²¹ V/m² that passed our other checks, our DFT code's and VASP's sizes differed by over a quarter at 3 of 36 sites of Pd and 12 of 55 of Pt.", "At Li, La, Si1 and Si2, a coarser mesh of k-points may change the gradient by up to a quarter, or by 0.04 × 10²¹ V/m² where it is small."]}, "run_times": {"this_property": ["Our DFT code, r²SCAN single point with electric field gradients (10 atoms, 2,250 k-points, 800 eV cutoff): 2.1 min on 16 vCPUs (Intel Xeon).", "Our DFT code, r²SCAN single point with electric field gradients (10 atoms, 1,024 k-points, 800 eV cutoff): 2.0 min on 4 vCPUs (Intel Xeon).", "Our DFT code, r²SCAN single point (10 atoms, 486 k-points): 45 s on 4 vCPUs (Intel Xeon).", "Together these used 45 vCPU-minutes."]}}